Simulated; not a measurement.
{"formula": "Cs2PdAs", "space_group": "Cmcm", "property": "magnetic ground state among collinear orders", "method": {"name": "r²SCAN+rVV10", "program": "dft", "known_error": "On metals with no moment on V to Ni or in an f shell in our tests, it told rightly whether a magnet has a net moment or is an antiferromagnet in 4 of 7, gave moments to 7 of 18 that have no magnetic order, and made weak magnets' moments several times too large. Its competing phases and elements may have used any of our builds. Put on one zero, their energies agreed within 0.13 meV per atom in nine of ten, but about one magnetic run in fifty ended in another state."}, "notes": ["The moments are spins alone, and a site's is that within a sphere whose radius is about 0.4 of its atom's shortest bond.", "r²SCAN+rVV10 can give a metal moments that are too large, or that the real one lacks, and can choose the wrong order."], "caution": "Some of these results are doubtful; see the notes after them.", "values": {"magnetic_order": "ferromagnetic", "kind_of_order_is_decided_in_this_method": false, "net_moment_μB_per_formula_unit": 0.56, "magnetisation_T": 0.049, "site_moments_μB": {"Pd": 0.17, "As": 0.13}, "spin_polarisation_at_fermi_level_percent": -42, "list_of_orders": [{"order": "parallel spins", "energy_meV_per_magnetic_atom": 0}, {"order": "spins opposed in half of the Pd–Pd pairs at 3.01 Å and half at 6.80 Å", "energy_meV_per_magnetic_atom": 14.1}, {"order": "spins opposed in half of the Pd–Pd pairs at 3.01 Å and all at 6.80 Å", "energy_meV_per_magnetic_atom": 18.2}, {"order": "spins opposed in half of the Pd–Pd pairs at 3.01 Å and none at 6.80 Å", "energy_meV_per_magnetic_atom": 18.7}]}, "structure": {"cell": {"a": 10.953, "b": 8.066, "c": 6.029}, "sites": [["Cs", "8g", 0.1701, 0.3458, 0.25], ["Pd", "4a", 0, 0, 0], ["As", "4c", 0, 0.7622, 0.25]], "relaxed_in": "r²SCAN+rVV10", "starting_structure": "a calculated one, made by putting other elements into a structure from the Materials Project or the Crystallography Open Database and relaxing it with the learned potential PET-OMat"}, "ground_state": {"method": "r²SCAN+rVV10", "program": "dft", "energy_above_hull_meV_per_atom": 0}, "notes_on_the_results": {"notes": ["By their coarse meshes of k-points, the list's energies can be several meV off.", "The polarisation is averaged over about 0.1 eV, and is negative since it favours the minority spin.", "The magnetic order is undecided, since a rougher run with opposed spins, which are slight within the atomic spheres, ended near or below parallel spins and wasn't followed up. The values are for the lowest of the other states.", "No state is clearly lower than this one, of those found from 11 collinear starts. The list's distances and energies, per Pd, are from rougher runs with fewer k-points, on the structure relaxed from parallel spins. With the two compared states relaxed and with the full k-points, the best other state, which has no moments, lies 38 meV per Pd higher. Most of the moment lies outside the spheres of the atoms that count as magnetic, so these energies aren't couplings between those atoms' spins. An order that turns over less often, as with two layers up and two down, or unevenly, as with one spin in four, lies closer to parallel spins, at +15.3 meV per Pd with the full k-points, but isn't counted as the best other state. At least one more order whose period is longer than the shortest in its direction lies closer too, and isn't counted either. The list leaves out the state without moments, which lies at +34. One rougher run, whose opposed spins are slight within the atomic spheres, ended 1.8 meV per Pd below parallel spins, and isn't counted among the other states. So parallel spins may lead by less or not at all."]}}